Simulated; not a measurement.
{"formula": "DyNbO4", "space_group": "I4_1/a", "property": "point defect", "of": {"defect": "Mg on Dy's site"}, "method": {"name": "DD-RSH-CAM supercell at one k-point, with the atoms held where r²SCAN left them after a search in PBEsol, and corrected for its size", "program": "VASP 6.6.1, with our DFT code for the band gap and the permittivities, and pydefect 0.10.1 for the correction", "known_error": "Four deep acceptors' levels were 0.4 to 1.2 eV deeper than measured."}, "notes": ["Charges from +3 to −1 were calculated, in a supercell of 60 atoms whose images lie 9.9 Å apart. There, at one mean-value k-point, away from Γ, VASP relaxed 15 defect structures with PBEsol, and then, with r²SCAN, the best at each charge that the defect held. A relaxation stops, often at its first step in the second functional, once it is predicted to gain under 4 meV more in the first or 8 meV in the second, and that gain is counted. One that runs out of steps may have up to 50 meV left. The size correction (after Kumagai and Oba) uses a static permittivity of 14 to 21 by axis.", "This Mg has no valence electron left to give once the defect's charge is −1, so at +1 the further holes are on the host's atoms. Only the nearest neighbours are listed, so longer bonds may be left out.", "The remaining notes are on the crystal's structure and ground state.", "Dy is calculated as trivalent, with its 4f electrons held in the core, so their moment and levels are left out. Its PAW file is pslibrary's, regenerated with an added f projector that was set by agreement with VASP.", "The gap in r²SCAN is usually too narrow, but the 4f levels that are left out, above all Pr's and Tb's, can really lie inside a wide gap, and make the real one narrower still."], "caution": "Some of these results are doubtful; see the notes after them.", "values": {"host_band_gap_eV": 6.62, "stable_charges": [2, 1, -1], "transition_levels": [{"charges": "+2/+1", "above_valence_band_eV": 1.62, "below_conduction_band_eV": 5.0}, {"charges": "+1/-1", "above_valence_band_eV": 1.94, "below_conduction_band_eV": 4.68}]}, "structure": {"origin_choice": 2, "cell": {"a": 5.191, "c": 10.965}, "sites": [["Dy", "4a", 0, 0.25, 0.125], ["Nb", "4b", 0, 0.25, 0.625], ["O", "16f", 0.1778, 0.0003, 0.2852]], "relaxed_in": "r²SCAN", "starting_structure": "a calculated one from the Materials Project"}, "ground_state": {"method": "r²SCAN", "program": "our DFT code", "energy_above_hull_meV_per_atom": 0, "magnetic_order_without_4f_moments": "none"}, "notes_on_the_results": {"notes": ["VASP then ran DD-RSH-CAM on four of the defect's structures and on the perfect cell, with the atoms held. Those are the states that were stable in r²SCAN or might become so, and the hybrid hasn't tested any other charge. The valence-band top is the perfect cell's highest level, moved by r²SCAN's step from its k-point to the true top, and the gap of 6.6 eV is DD-RSH-CAM's by our DFT code. The 4f electrons of Dy are held in the core, so any band edge, level or trapping that they would bring is left out. DD-RSH-CAM's share of exact exchange falls from 100% at short range to 22% at long range, which is the inverse of the crystal's electronic permittivity, and is half way between at 0.3 Å. Where a band edge is made of d levels whose shell isn't full, DD-RSH-CAM's gap can be far too wide: by 1 to 3 eV in the monoxides from MnO to NiO (Liu et al., 2020, J. Phys.: Condens. Matter 32, 015502). In our tests it is 0.7 eV too wide in TiO₂, whose shell is empty, and in LiCoO₂, whose cobalt has no moment, it is 6.5 eV where HSE06 gives 4.2.", "As the Fermi level rises through the gap, the defect's charge goes from +2 to +1, then −1. (+2/+1) lies 1.62 eV above the valence-band top and 5.00 eV below the conduction-band bottom. (+1/−1) lies 1.94 eV above the valence-band top and 4.68 eV below the conduction-band bottom. It takes more than one electron at once (negative U), and there the charge 0 lies 0.43 eV higher.", "Counting from the valence-band top, the study from r²SCAN's energies, in HSE06's gap of 5.5 eV, has (+2/+1) at 0.87 eV; (+1/−1) at 1.09 eV. That puts (+2/+1) 4.59 eV and (+1/−1) 4.37 eV below HSE06's conduction-band bottom.", "At a charge of −1, it has 8 O at 2.23 to 2.46 Å, where Dy had 8 O at 2.33 to 2.37 Å. At a charge of +1, it has 6 O at 2.11 to 2.27 Å, where Dy had 8 O at 2.33 to 2.37 Å (of which 2 O are now 2.62 to 2.81 Å away), and lies 0.4 Å off the site, and one O atom has moved 1.1 Å off its site, and two O have formed a bond of 1.48 Å. At a charge of +2, with one unpaired electron and 88% of the atoms' spin on two O, it has 7 O at 2.02 to 2.43 Å, where Dy had 8 O at 2.33 to 2.37 Å (of which 1 O is now 2.83 Å away), and lies 0.5 Å off the site, and one O atom has moved 1.2 Å off its site, and two O have formed a bond of 1.35 Å.", "At a charge of +2, DD-RSH-CAM leaves a force of 2.5 eV/Å, net of any in the perfect cell, on an atom, so that state might gain up to some tenths of an eV by relaxing.", "Another form of this crystal is 3 meV per atom lower, so this one may be unstable to a distortion that this supercell can't hold."]}, "run_times": {"this_property": ["Our DFT code, r²SCAN DFPT permittivity and Born charges with their ground state (12 atoms, 75 k-points): 2.4 min on 4 vCPUs (Intel Xeon Platinum 8259CL).", "Our DFT code, RPA@r²SCAN dielectric matrix at one q-point with its ground state (12 atoms, 9 k-points, 1,326 empty bands, 150 eV screening cutoff): 12 s on 16 vCPUs (AMD EPYC).", "Our DFT code, DD-RSH-CAM single point (12 atoms, 32 k-points): 19 s on 16 vCPUs (Intel Xeon).", "Our DFT code, DD-RSH-CAM's screened stand-in single point with band energies (12 atoms, 32 k-points, bands at 3 k-points): 29 s on 16 vCPUs (Intel Xeon).", "Our DFT code, r²SCAN single point (12 atoms, 75 k-points): 5 s on 4 vCPUs (Intel Xeon).", "Our DFT code, HSE06 single point with band energies (12 atoms, 32 k-points, bands at 3 k-points): 28 s on 16 vCPUs (AMD EPYC).", "Our DFT code, r²SCAN single point with band energies (12 atoms, 128 k-points, bands at 4 k-points): 5 s on 4 vCPUs (Intel Xeon).", "Our DFT code, r²SCAN DFPT Γ-point phonons, permittivity and Born charges with their ground state (12 atoms, 75 k-points): 5.8 min on 4 vCPUs (Intel Xeon 6975P-C).", "pydefect, finite-size charge corrections, 28 runs: 2 to 3 s each on 4 vCPUs (AMD EPYC), summing to 64 s.", "Its runs, timed or not, include those on the perfect crystal, and the semilocal search for the defect's structures."]}}